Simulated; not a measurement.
{"formula": "K2Cu2TeO6", "space_group": "C2/m", "property": "orbital make-up of the electronic states", "method": {"name": "r²SCAN+U (U = 3 eV on Cu), with Löwdin's projections of the states", "program": "our DFT code", "known_error": "In our tests on eleven compounds of Cr to Ni, VASP's U, which acts on other orbitals than our DFT code's, gave the d states 1 to 9 points more of the valence edge, in one made the lowest empty state another band's, and moved the d states' centre up by up to 0.4 eV and the anion's p down by up to 0.6 in the five where those were compared, while another choice of orbitals often changes a share by 10 to 60% of itself."}, "notes": ["Our DFT code projects the states on free atoms' orbitals, made orthogonal by Löwdin's method, and our own script averages over energy, so counts and shares are approximate.", "A shell's centre is the mean energy of the middle 80% of its filled states, over all its element's atoms, and its marks are the means around their 10% and 90% points. Its count includes its share of the bonds, so a formally empty shell has one too.", "What a shell has below the lowest energy that is counted, as in the 2s bands of N, O and F, is left out, so its count can be short.", "Energies are from the valence-band top, and states are counted down to −12 eV, or −17 for K 3p and Te 5s. A shell may have gaps between its marks, so its centre is a mean and needn't be a level. Weight in a distant band can pull a mark far out, and the centre too.", "The U lowers the filled states of the shell that it acts on and raises the empty ones, so these figures depend on its size.", "The shares of the highest filled and the lowest empty state are means over any states that are degenerate with them. Those within 0.3 eV can differ, since a flatter band nearby can outweigh that state.", "The rest of the states lies in shells that aren't named, such as most elements' outer s, or in no orbital, as between the atoms. Most metals' empty p shells aren't projected on, so their neighbours' counts and shares take in part of that weight.", "These states are calculated without spin–orbit coupling, which would split Te 5p.", "The remaining notes are on the crystal's structure and ground state.", "In our tests on ten oxides and oxychlorides of divalent Cu, the gap in r²SCAN with a U missed measured ones by 0.4 eV on average, and was from 1.0 too narrow to 0.4 too wide.", "r²SCAN+U can choose the wrong magnetic order, or give one to a crystal that really has none."], "caution": "The crystal's structure or ground state is in some doubt; see the notes after the results.", "values": {"filled_shells": {"K 3p": {"electrons_per_atom": 5.9, "centre_eV": -12.3, "lower_mark_eV": -12.8, "upper_mark_eV": -12.0}, "Cu 3d": {"electrons_per_atom": 9.2, "centre_eV": -3.14, "lower_mark_eV": -5.2, "upper_mark_eV": -1.1}, "Te 5s": {"electrons_per_atom": 0.7, "centre_eV": -9.31, "lower_mark_eV": -9.6, "upper_mark_eV": -8.2}, "Te 5p": {"electrons_per_atom": 1.3, "centre_eV": -5.35, "lower_mark_eV": -6.1, "upper_mark_eV": -3.1}, "O 2p": {"electrons_per_atom": 5.1, "centre_eV": -2.57, "lower_mark_eV": -5.5, "upper_mark_eV": -0.6}}, "shares_within_0.3_eV_of_the_valence_band_top_percent": {"O 2p": 76, "Cu 3d": 21, "the rest": 3}, "shares_within_0.3_eV_of_the_conduction_band_bottom_percent": {"Cu 3d": 64, "O 2p": 31, "Te 5p": 1, "the rest": 5}, "shares_of_the_highest_filled_state_percent": {"O 2p": 78, "Cu 3d": 20, "the rest": 2}, "shares_of_the_lowest_empty_state_percent": {"Cu 3d": 65, "O 2p": 27, "Te 5p": 2, "Te 5s": 1, "the rest": 6}}, "structure": {"cell": {"a": 5.799, "b": 8.747, "c": 6.693, "beta": 112.6}, "sites": [["K", "4g", 0, 0.1812, 0], ["Cu", "4h", 0, 0.3343, 0.5], ["Te", "2c", 0, 0, 0.5], ["O", "4i", 0.2522, 0, 0.362], ["O", "8j", 0.1843, 0.1615, 0.6874]], "relaxed_in": "r²SCAN+U (U = 3 eV on Cu)", "starting_structure": "a calculated one, made by putting other elements into a structure from the Materials Project or the Crystallography Open Database and relaxing it with the learned potential PET-OMat"}, "ground_state": {"method": "r²SCAN+U", "program": "our DFT code", "energy_above_hull_meV_per_atom": 0, "magnetic_order": "antiferromagnetic"}, "notes_on_the_results": {"notes": ["The highest energy at which K 3p holds most of the states is −11.91 eV, and the next band begins 2.30 eV above that.", "The remaining notes are on the crystal's structure and ground state.", "The electrons with a U may settle in several states, and this is the lowest that a search found in this cell."]}, "run_times": {"this_property": ["Our DFT code, r²SCAN+U single point with density of states (22 atoms, 60 k-points, 594-point k-mesh for the density of states, spin-polarised): 3.9 min on 16 vCPUs (Intel Xeon)."]}}